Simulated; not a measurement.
{"formula": "Mg5Ir3", "space_group": "Cmmm", "property": "electric field gradients and quadrupole couplings", "method": {"name": "r²SCAN", "program": "dft", "known_error": "These runs use's own PAW data, which differ from the ground state's."}, "notes": ["The gradients are for atoms at rest. Vzz is the tensor's principal value of largest size. A coupling is the size of eQVzz/h, for the isotope's tabulated quadrupole moment Q (Stone, IAEA, INDC(NDS)-0833, 2021). A site's number counts its element's sites in the structure's order.", "Spin–orbit coupling is left out, which can move the gradients at and beside Ir. In our tests it moved some heavy elements' by next to nothing, and Bi's in Bi₂Se₃ by over half."], "caution": "Some of these results are doubtful; see the notes after them.", "values": {"sites": {"Mg1": {"Vzz_1e21_V_per_m2": 1.11, "asymmetry": 0.24, "isotope": "25Mg", "quadrupole_coupling_size_MHz": 5.35, "highest_NQR_line_MHz": 1.59}, "Mg2": {"Vzz_1e21_V_per_m2": 1.52, "asymmetry": 0.2, "isotope": "25Mg", "quadrupole_coupling_size_MHz": 7.34, "highest_NQR_line_MHz": 2.18}, "Mg3": {"Vzz_1e21_V_per_m2": 0.73, "asymmetry": 0.95, "isotope": "25Mg", "quadrupole_coupling_size_MHz": 3.53, "highest_NQR_line_MHz": 0.941}, "Ir1": {"Vzz_1e21_V_per_m2": 9.59, "asymmetry": 0.52, "Vzz_axis": "along a", "isotope": "191Ir", "quadrupole_coupling_size_MHz": 189, "highest_NQR_line_MHz": 98.7}, "Ir2": {"Vzz_1e21_V_per_m2": 4.49, "asymmetry": 0.13, "Vzz_axis": "along b", "isotope": "191Ir", "quadrupole_coupling_size_MHz": 88.7, "highest_NQR_line_MHz": 44.4}}}, "structure": {"cell": {"a": 6.372, "b": 8.843, "c": 4.434}, "sites": [["Mg", "2a", 0, 0, 0], ["Mg", "4e", 0.25, 0.25, 0], ["Mg", "4h", 0.273, 0, 0.5], ["Ir", "2b", 0.5, 0, 0], ["Ir", "4j", 0, 0.2391, 0.5]], "relaxed_in": "r²SCAN", "starting_structure": "a calculated one from the Alexandria database"}, "ground_state": {"method": "r²SCAN", "program": "dft", "energy_above_hull_meV_per_atom": 70, "magnetic_order": "none"}, "notes_on_the_results": {"notes": ["At Ir2, a coarser mesh of k-points changes the gradient by 6%.", "By Löwdin's projections in the DFT code, Ir1's d orbitals hold 8.77 electrons, and dxy + dx²−y² − (dxz + dyz)/2 − dz² is −0.13, with z along the axis of Vzz; Ir2's d orbitals hold 8.67 electrons, and dxy + dx²−y² − (dxz + dyz)/2 − dz² is −0.04, with z along the axis of Vzz. These counts move charge from anions to cations, so they compare only between sites with like neighbours, and to about 0.03 electron. A positive imbalance makes Vzz more positive, but uneven p orbitals, which aren't counted, often outweigh it.", "The gradient at Ir1 and Ir2 is less sure than the known error says.", "At Mg1, Mg2 and Mg3, a coarser mesh of k-points may change the gradient by up to a quarter, or by 0.04 × 10²¹ V/m² where it is small.", "Where the asymmetry is near 1, Vzz's sign and axis say little."]}, "run_times": {"this_property": ["r²SCAN single point with electric field gradients (8 atoms, 3,380 k-points): 86 s on 4 vCPUs (Intel Xeon).", "r²SCAN single point with electric field gradients on a coarser k-mesh as a check (8 atoms, 1,400 k-points): 57 s on 4 vCPUs (Intel Xeon).", "r²SCAN single point (8 atoms, 672 k-points): 25 s on 4 vCPUs (Intel Xeon).", "Together these used 11 vCPU-minutes."]}}